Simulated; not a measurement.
{"formula": "SrCo2AsN", "space_group": "Cmcm", "property": "band gap", "method": {"name": "HSE06, without phonons or spin–orbit coupling", "program": "dft", "known_error": "In our tests HSE06 left no gap in two magnets that are measured to have one of about 1 eV or more."}, "notes": ["The calculation keeps the crystal's symmetry, so it could miss a gap that needs orbitals or charges to order, or atoms to pair.", "The remaining notes are on the crystal's structure and ground state.", "r²SCAN can give a metal moments that are too large, or that the real one lacks, and can choose the wrong order.", "r²SCAN puts the magnetic metals Cr, Fe and Co too low in energy beside many of their compounds, so this crystal's energy above the hull may be too high."], "structure": {"cell": {"a": 3.875, "b": 11.039, "c": 6.92}, "sites": [["Sr", "4c", 0, 0.4526, 0.25], ["Co", "8f", 0, 0.1582, 0.0539], ["As", "4c", 0, 0.7298, 0.25], ["N", "4a", 0, 0, 0]], "relaxed_in": "r²SCAN", "starting_structure": "a calculated one from the Alexandria database"}, "values": {"band_gap_eV": 0.0}, "ground_state": {"method": "r²SCAN", "program": "dft", "energy_above_hull_meV_per_atom": 36, "band_gap_eV": 0.0, "magnetic_order": "antiferromagnetic"}, "run_times": {"this_property": ["HSE06 single point with band energies, 2 runs (20 atoms, 48 k-points, bands at 7 k-points, spin-polarised): 2.1 to 2.4 min each on 16 vCPUs (AMD EPYC).", "PBEsol+U single point, 4 runs (20 atoms, 18 k-points, spin-polarised): 11 to 17 s each on 4 vCPUs (AMD EPYC), summing to 56 s.", "PBEsol+U search for the lowest filling of the orbitals (20 atoms, 18 k-points, spin-polarised, light settings): 93 s on 4 vCPUs (AMD EPYC).", "Together these used 81 vCPU-minutes."]}}